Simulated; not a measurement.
{"formula": "Sc5P4Se", "space_group": "I4/m", "property": "orbital make-up of the electronic states", "method": {"name": "r²SCAN, with Löwdin's projections of the states", "program": "our DFT code", "known_error": "In our tests on 61 crystals, our DFT code and VASP agreed within 0.05 eV on a centre and 1 point on a share nine times in ten, but another choice of orbitals often changes a share by 10 to 60% of itself, and typically moves a centre by 0.1 eV, or by 0.3 for an early metal's d and 0.7 for a metal's p."}, "notes": ["Our DFT code projects the states on free atoms' orbitals, made orthogonal by Löwdin's method, and our own script averages over energy, so counts and shares are approximate.", "A shell's centre is the mean energy of the middle 80% of its filled states, over all its element's atoms, and its marks are the means around their 10% and 90% points. Its count includes its share of the bonds, so a formally empty shell has one too.", "Energies are from the Fermi level, and states are counted down to −17 eV. A shell may have gaps between its marks, so its centre is a mean and needn't be a level. Weight in a distant band can pull a mark far out, and the centre too.", "Densities of states are of both spins, and are converged to about 5%, except beside narrow peaks and in dips. Those at the Fermi level are averaged over about 0.1 eV, so beside a steep edge they take in its tail.", "The rest of the states lies in shells that aren't named, such as most elements' outer s, or in no orbital, as between the atoms. Most metals' empty p shells aren't projected on, so their neighbours' counts and shares take in part of that weight.", "The d shell of Sc is wide enough to take in part of the neighbours' states, so its weight in the filled states and at the Fermi level can be too high.", "These states are calculated without spin–orbit coupling, which would split Se 4p."], "values": {"filled_shells": {"Sc 3d": {"electrons_per_atom": 1.8, "centre_eV": -3.24, "lower_mark_eV": null, "upper_mark_eV": -1.2}, "P 3p": {"electrons_per_atom": 4.1, "centre_eV": -3.14, "lower_mark_eV": -4.9, "upper_mark_eV": -2.0}, "Se 4p": {"electrons_per_atom": 4.7, "centre_eV": -4.64, "lower_mark_eV": -5.6, "upper_mark_eV": -2.8}}, "states_at_the_fermi_level_per_eV_per_atom": 0.2, "mean_states_per_eV_per_atom_in_ranges_from_the_fermi_level": {"−1.5 to 0 eV": 0.11, "−0.3 to 0 eV": 0.16, "0 to 0.3 eV": 0.24, "0 to 1.5 eV": 0.51}, "shares_at_the_fermi_level_percent": {"Sc 3d": 81, "P 3p": 11, "Se 4p": 2, "the rest": 6}, "states_at_the_fermi_level_per_eV_per_atom_of_its_element": {"Sc 3d": 0.32, "P 3p": 0.053, "Se 4p": 0.04}}, "structure": {"cell": {"a": 8.452, "c": 5.339}, "sites": [["Sc", "2a", 0, 0, 0], ["Sc", "8h", 0.1899, 0.3963, 0], ["P", "8h", 0.1025, 0.7016, 0], ["Se", "2b", 0, 0, 0.5]], "relaxed_in": "r²SCAN", "starting_structure": "a calculated one from the Alexandria database"}, "ground_state": {"method": "r²SCAN", "program": "our DFT code", "energy_above_hull_meV_per_atom": 4, "magnetic_order": "none"}, "notes_on_the_results": {"notes": ["Part of Sc 3d lies far down, among the s bands, which pull its lower mark down to −8.1 eV, so that isn't given as a value.", "Within 1.5 eV of the Fermi level the density of states, per eV and atom and averaged over about 0.1 eV, is highest (0.98) at the upper end of that range. Within 1.5 eV of the Fermi level it is lowest (0.075) at −1.00 eV."]}, "run_times": {"this_property": ["Our DFT code, r²SCAN single point with density of states (10 atoms, 8×8×8 k-mesh, 15×15×15 k-mesh for the density of states): 27 s on 16 vCPUs (AMD EPYC)."]}}